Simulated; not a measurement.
{"formula": "Sc3Co7Al2", "space_group": "R-3m", "property": "magnetic ground state among collinear orders", "method": {"name": "r²SCAN", "program": "dft", "known_error": "On metals of V to Ni other than oxides and halides in our tests, it told rightly whether a magnet has a net moment or is an antiferromagnet in 82 of 96, made strong magnets' net moments 14% too large on average, and gave moments to 13 of 22 that have no magnetic order. Its competing phases and elements may have used any of our builds. Put on one zero, their energies agreed within 0.13 meV per atom in nine of ten, but about one magnetic run in fifty ended in another state."}, "notes": ["The moments are spins alone, and a site's is that within a sphere whose radius is about 0.4 of its atom's shortest bond.", "A label such as Sc2 counts that element's sites, in the structure's order.", "r²SCAN puts the magnetic metals Cr, Fe and Co too low in energy beside many of their compounds, so one that has been made can seem unstable, most of all where that element is among its competing phases.", "Plain r²SCAN's moments in the antiferromagnetic metals that we tested were about right where the measured ones are large, but 1 to 2 μB too high where those are about 2 μB or less. Plain r²SCAN also gives moments, small or large, to many metals that have no magnetic order."], "caution": "Some of these results are doubtful; see the notes after them.", "structure": {"cell": {"a": 4.985, "c": 23.066}, "sites": [["Sc", "3a", 0, 0, 0], ["Sc", "6c", 0, 0, 0.1406], ["Co", "3b", 0, 0, 0.5], ["Co", "18h", 0.1655, 0.8345, 0.248], ["Al", "6c", 0, 0, 0.3331]], "relaxed_in": "r²SCAN", "starting_structure": "a guess, made by putting other elements into a known structure and scaling its cell"}, "values": {"magnetic_order": "antiferromagnetic", "kind_of_order_is_decided_in_this_method": true, "net_moment_μB_per_formula_unit": 0.0, "site_moments_μB": {"Sc2": [0.32, -0.32], "Co1": [1.86, -1.86], "Co2": [1.43, -1.43]}, "list_of_orders": [{"order": "the ground state's order (spins opposed in none of the Co1–Co2 pairs at 2.38 Å, none of the Co2–Co2 pairs at 2.46 Å, all at 3.99 Å and none at 4.03 Å)", "energy_meV_per_magnetic_atom": -7.4}, {"order": "parallel spins", "energy_meV_per_magnetic_atom": 0}, {"order": "spins opposed in half of the Co1–Co2 pairs at 2.38 Å, none of the Co2–Co2 pairs at 2.46 Å, all at 3.99 Å and all at 4.03 Å", "energy_meV_per_magnetic_atom": 69}]}, "ground_state": {"method": "r²SCAN", "program": "dft", "energy_above_hull_meV_per_atom": 51}, "notes_on_the_results": {"notes": ["By their coarse meshes of k-points, the list's energies can be several meV off.", "Spins are parallel out to 2.51 Å, and opposed in all of the Co2–Co2 pairs at 3.94 Å and in none at 4.02 Å. The spins form (001) layers 1.9 to 3.9 Å apart, three up and three down.", "This is the lowest state found from 22 collinear starts. The list's distances and energies, per Co, are from rougher runs with fewer k-points, on the structure relaxed from parallel spins. With the two compared states relaxed and with the full k-points, this state lies 8.2 meV per Co below parallel spins. The list leaves out further states, from +71 up."]}}